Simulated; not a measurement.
{"formula": "Fr3RhF7", "space_group": "P4/mbm", "property": "electric field gradients and quadrupole couplings", "method": {"name": "r²SCAN", "program": "dft", "known_error": "In our tests on 74 crystals, none a known magnet or with a U, 83 quadrupole couplings lay typically 10% from the measured ones, but small ones can be far off, and in four salts with nearly degenerate d orbitals Fe's Mössbauer splittings were mostly 1.6 to 3 times too large."}, "notes": ["The gradients are for atoms at rest. Vzz is the tensor's principal value of largest size. A site's number counts its element's sites in the structure's order.", "We haven't compared a gradient at Fr1 and Fr2 with measurement, so the known error doesn't cover it.", "The gradients are those of the magnetic state, whose order, uneven filling of the orbitals or slight distortion can give a site a gradient or an asymmetry that the structure's symmetry forbids. Where it makes a site's atoms differ, the largest is given.", "The values leave out spin–orbit coupling.", "The remaining notes are on the crystal's structure and ground state.", "Nearly all the compounds of Fr from which the hull is built are copies of like elements' compounds, so a missing competing phase is likelier than usual.", "The magnetic orders were compared without spin–orbit coupling, which is strong on Rh, and can change which is lowest.", "r²SCAN can choose the wrong magnetic order, or give one to a crystal that really has none."], "caution": "The crystal's structure or ground state is in some doubt; see the notes after the results.", "values": {"sites": {"Fr1": {"Vzz_1e21_V_per_m2": -5.56, "asymmetry": 0.0}, "Fr2": {"Vzz_1e21_V_per_m2": -5.36, "asymmetry": 0.75}, "Rh": {"Vzz_1e21_V_per_m2": -24.1, "asymmetry": 0.02}, "F1": {"Vzz_1e21_V_per_m2": 0.62, "asymmetry": 0.0, "Vzz_axis": "along c (towards a neighbouring Fr)"}, "F2": {"Vzz_1e21_V_per_m2": 15.1, "asymmetry": 0.49, "Vzz_axis": "at right angles to c (towards a neighbouring Rh)"}, "F3": {"Vzz_1e21_V_per_m2": 16.7, "asymmetry": 0.24, "Vzz_axis": "towards a neighbouring Rh"}}}, "structure": {"cell": {"a": 8.554, "c": 6.477}, "sites": [["Fr", "2a", 0, 0, 0], ["Fr", "4h", 0.189, 0.689, 0.5], ["Rh", "2d", 0, 0.5, 0], ["F", "2b", 0, 0, 0.5], ["F", "4g", 0.1573, 0.6573, 0], ["F", "8k", 0.3875, 0.8875, 0.211]], "relaxed_in": "r²SCAN", "starting_structure": "a guess, made by putting other elements into another crystal's structure, with its cell estimated from like compounds, by learned potentials and a fit to DFT's volumes"}, "ground_state": {"method": "r²SCAN", "program": "dft", "energy_above_hull_meV_per_atom": 0, "magnetic_order": "ferromagnetic", "kind_of_order_is_decided_in_this_method": false}, "notes_on_the_results": {"notes": ["By Löwdin's projections, F1's p orbital along the axis of Vzz holds 1.95 electrons, and the two across it 1.95 each on average; F2's p orbital along the axis of Vzz holds 1.71 electrons, and the two across it 1.94 each on average; F3's p orbital along the axis of Vzz holds 1.71 electrons, and the two across it 1.96 each on average. These counts move charge from anions to cations, so they compare only between sites with like neighbours, and to about 0.03 electron. In our tests such counts followed large changes of a gradient, but not always those of about 10%.", "The remaining notes are on the crystal's structure and ground state.", "The magnetic order is undecided, since the lowest states are too close to rank with confidence.", "Without a U, the gap in r²SCAN of a compound with moments on an open d shell can be several times too narrow."]}, "run_times": {"this_property": ["r²SCAN single point with electric field gradients (22 atoms, 72 k-points, spin-polarised): 40 s on 16 vCPUs (Intel Xeon).", "r²SCAN single point (22 atoms, 72 k-points, spin-polarised): 26 s on 16 vCPUs (AMD EPYC).", "Together these used 18 vCPU-minutes."]}}